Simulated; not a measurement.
{"formula": "Sr2CoScO5", "space_group": "P2_1", "property": "refractive index and optical absorption", "method": {"name": "r²SCAN+U by independent particles, moved to HSE06's gap, without excitons, local fields, phonons or spin–orbit coupling", "program": "dft", "known_error": "We have no test on magnets, and in our tests on 54 other crystals with direct gaps over 1.2 eV, it missed the refractive index measured below the gap by 3% on average."}, "notes": ["In a magnet one shift for all transitions is crude, and those within an ion's own shell, which colour many such crystals, are missing.", "The onsets share the error of HSE06's gap. In our tests on 44 magnetic insulators of 3d metals, HSE06 missed the measured gap, mostly an edge of absorption, by 0.7 eV on average, and was usually too wide.", "The remaining notes are on the crystal's structure and ground state.", "In our tests on oxides, the gap in r²SCAN with a U missed measured ones by 0.5 eV on average, and was about as often too wide as too narrow.", "r²SCAN+U can choose the wrong magnetic order, or give one to a crystal that really has none.", "With a U, an order of the d orbitals can distort a crystal far more than it really does."], "structure": {"cell": {"a": 3.307, "b": 10.455, "c": 7.16, "beta": 103.15}, "sites": [["Sr", "2a", 0.1028, 0, 0.2191], ["Sr", "2a", 0.1411, 0.3681, 0.2814], ["Co", "2a", 0.4456, 0.2327, 0.9212], ["Sc", "2a", 0.218, 0.6587, 0.4202], ["O", "2a", 0.0509, 0.6444, 0.0983], ["O", "2a", 0.2837, 0.0287, 0.5736], ["O", "2a", 0.3148, 0.2898, 0.6422], ["O", "2a", 0.3584, 0.6794, 0.7076], ["O", "2a", 0.4869, 0.8918, 0.991]], "relaxed_in": "r²SCAN+U (U = 2.3 eV on Co)", "starting_structure": "a calculated one from the Alexandria database"}, "values": {"refractive_index_at_long_wavelengths": 2.0, "electronic_permittivity": 4.01, "refractive_index_at_589_nm": 2.07, "refractive_index_at_589_nm_by_polarisation": {"along b": 2.05, "at 6° from c": 2.07, "nearly perpendicular to the bc plane": 2.09}, "birefringence_at_long_wavelengths": 0.032, "birefringence_at_589_nm": 0.04, "abbe_number": 18, "onset_of_direct_absorption_at_1_per_μm_eV": 3.44, "onset_above_band_gap_eV": 0.01, "onset_of_direct_absorption_at_10_per_μm_eV": 3.64, "direct_absorption_at_589_nm_per_μm": 0, "efficiency_of_an_ideal_solar_cell_0.5_μm_thick_by_direct_absorption_percent": 1.5}, "ground_state": {"method": "r²SCAN+U", "program": "dft", "energy_above_hull_meV_per_atom": 76, "magnetic_order": "antiferromagnetic"}, "notes_on_the_results": {"notes": ["Every transition is moved up by 1.24 eV, which makes the least direct gap 3.44 eV, as in HSE06. That is also its band gap, to within 0.02 eV.", "The transition across r²SCAN+U's least direct gap is weak: its Kane energy 2|p|²/m is 0.02 eV, as a mean over polarisations. No transition at that point up to 3.0 eV higher has a mean Kane energy of 1 eV.", "The polarisations' onsets lie close together: their spread, from where one reaches 1 per μm to where all do, is 0.01 eV.", "Up to 10 eV, the mean ε₂, smoothed by 0.1 eV, has peaks of 2.2 at 4.2 eV, 1.8 at 5.5 eV and 3.5 at 7.5 eV.", "The remaining notes are on the crystal's structure and ground state.", "The crystal's relaxation began in space group Cmc2_1 with 18 atoms in the primitive cell, and didn't keep that symmetry."]}, "run_times": {"this_property": ["HSE06 single point with band energies (36 atoms, 20 k-points, bands at 9 k-points, spin-polarised): 1.9 min on 32 vCPUs (AMD EPYC).", "r²SCAN+U single point with independent-particle optics (36 atoms, 90 k-points, 341 bands, k·p interpolation between the k-points, spin-polarised): 4.3 min on 16 vCPUs (AMD EPYC).", "r²SCAN+U single point with independent-particle optics (36 atoms, 90 k-points, 1 k-point for the optics, 131 empty bands, spin-polarised): 2.2 min on 16 vCPUs (AMD EPYC).", "Together these used 2.8 vCPU-hours."]}}